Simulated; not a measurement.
{"formula": "BiS2", "space_group": "C2/m", "property": "Bader charges", "method": {"name": "r²SCAN+rVV10, with Bader's analysis of the density", "program": "our DFT code", "known_error": "In our tests on over 100 crystals, our DFT code's and VASP's mean charges of an element differed by 0.01 e in the median, and by about 0.3 e at most, in perchlorates, where our DFT code's match a calculation with all the electrons."}, "notes": ["Sites are numbered by element in the order of the structure's list, and are given only where an element's atoms differ by 0.05 e or more.", "A Bader charge is not an oxidation state: in a salt it's usually smaller, and in an alloy it also counts how the atoms share the space.", "Our own script averages the atoms' charges, and gives any maximum of the density on a bond between two like atoms of a non-metal or metalloid to those atoms.", "The values leave out spin–orbit coupling.", "The remaining notes are on the crystal's structure and ground state.", "Without spin–orbit coupling, the gap in r²SCAN+rVV10 of a compound of Pb, Bi or Po can be far wider than the real one, as it is in PbTe and Bi₂Te₃.", "With spin–orbit coupling a gap in r²SCAN+rVV10 is usually too narrow, so it needn't be nearer the real one than the gap without."], "values": {"mean_charges_e": {"Bi": 1.35, "S": -0.67}, "charges_of_unlike_sites_e": {"S1": -0.86, "S2": -0.89, "S3": -0.44, "S4": -0.5}, "mean_basin_volumes_Å3": {"Bi": 22.5, "S": 24.8}}, "structure": {"cell": {"a": 15.835, "b": 4.021, "c": 11.404, "beta": 127.47}, "sites": [["Bi", "4i", 0.1053, 0, 0.3844], ["Bi", "4i", 0.203, 0, 0.1047], ["S", "4i", 0.1565, 0, 0.841], ["S", "4i", 0.2866, 0, 0.6509], ["S", "4i", 0.4229, 0, 0.4653], ["S", "4i", 0.4642, 0, 0.052]], "relaxed_in": "r²SCAN+rVV10", "starting_structure": "a calculated one from the Materials Project"}, "ground_state": {"method": "r²SCAN+rVV10", "program": "our DFT code", "energy_above_hull_meV_per_atom": 11, "magnetic_order": "none"}, "run_times": {"this_property": ["Our DFT code, r²SCAN+rVV10 single point with Bader charges (12 atoms, 135 k-points): 11 s on 16 vCPUs (Intel Xeon)."]}}